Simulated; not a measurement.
{"formula": "ZrIn2Sb", "space_group": "P4mm", "property": "Bader charges", "method": {"name": "r²SCAN, with Bader's analysis of the density", "program": "our DFT code", "known_error": "In our tests on over 100 crystals, our DFT code's and VASP's mean charges of an element differed by 0.01 e in the median, and by about 0.3 e at most, in perchlorates, where our DFT code's match a calculation with all the electrons."}, "notes": ["Sites are numbered by element in the order of the structure's list, and are given only where an element's atoms differ by 0.05 e or more.", "A Bader charge is not an oxidation state: in a salt it's usually smaller, and in an alloy it also counts how the atoms share the space.", "Our own script averages the atoms' charges, and gives any maximum of the density on a bond between two like atoms of a non-metal or metalloid to those atoms.", "Electrons between the atoms, as in an electride, count as an atom's unless the density has a maximum there.", "The values leave out spin–orbit coupling."], "values": {"mean_charges_e": {"Zr": 1.26, "In": -0.15, "Sb": -0.96}, "charges_of_unlike_sites_e": {"In1": 0.0, "In2": -0.3}, "mean_basin_volumes_Å3": {"Zr": 17.4, "In": 24.1, "Sb": 29.4}}, "structure": {"cell": {"a": 3.897, "c": 6.259}, "sites": [["Zr", "1a", 0, 0, 0], ["In", "1a", 0, 0, 0.4965], ["In", "1b", 0.5, 0.5, 0.7291], ["Sb", "1b", 0.5, 0.5, 0.2079]], "relaxed_in": "r²SCAN", "starting_structure": "a calculated one from the Alexandria database"}, "ground_state": {"method": "r²SCAN", "program": "our DFT code", "energy_above_hull_meV_per_atom": 113, "magnetic_order": "none"}, "run_times": {"this_property": ["Our DFT code, r²SCAN single point with Bader charges (4 atoms, 2,268 k-points): 45 s on 4 vCPUs (Intel Xeon)."]}}